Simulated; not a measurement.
{"formula": "Sc4Ni2Zn5", "space_group": "P2/m", "property": "relaxed structure and formation energy", "method": {"name": "r²SCAN", "program": "dft", "known_error": "On alloys and other crystals with few anions or none in our tests, it missed measured formation enthalpies by 0.05 eV per atom and volumes by 1.5% on average. Its competing phases and elements may have used any of our builds. Put on one zero, their energies agreed within 0.13 meV per atom in nine of ten, but about one magnetic run in fifty ended in another state."}, "notes": ["The hull is built from a list of measured and predicted phases of these elements, in the same method. Most of those were relaxed by a learned potential and then loosely by DFT, which in a few left the potential's cell as it was.", "In our tests the cohesive energies of 22 transition metals missed by 0.4 eV per atom on average, and a compound carries its elements' errors in proportion.", "The states at the Fermi level are averaged over about 0.1 eV.", "A label such as Sc1 counts that element's sites, in the structure's order.", "The formation energy is relative to hcp Sc (ferromagnetic in r²SCAN, unlike the real metal; the moments lower that metal by about 40 meV per Sc atom), ferromagnetic fcc Ni and hcp Zn.", "Our list of phases has no other structure of this formula, so none was compared."], "structure": {"cell": {"a": 6.708, "b": 3.167, "c": 8.785, "beta": 93.28}, "sites": [["Sc", "2m", 0.2573, 0, 0.5477], ["Sc", "2m", 0.3391, 0, 0.1376], ["Ni", "2n", 0.4391, 0.5, 0.3601], ["Zn", "1b", 0, 0.5, 0], ["Zn", "2n", 0.0601, 0.5, 0.3006], ["Zn", "2n", 0.296, 0.5, 0.8374]], "relaxed_in": "r²SCAN", "before_relaxation": {"source": "a guess, made by putting other elements into a known structure and scaling its cell", "space_group": "P2/m", "cell": {"a": 7.136, "b": 3.181, "c": 8.79, "beta": 94.12}, "sites": [["Sc", "2m", 0.2939, 0, 0.5584], ["Sc", "2m", 0.3265, 0, 0.1627], ["Ni", "2n", 0.4304, 0.5, 0.3671], ["Zn", "1b", 0, 0.5, 0], ["Zn", "2n", 0.0455, 0.5, 0.3339], ["Zn", "2n", 0.3294, 0.5, 0.8579]]}}, "values": {"formation_energy_eV_per_atom": -0.371, "energy_above_hull_meV_per_atom": 77, "cohesive_energy_eV_per_atom": 3.35, "band_gap_eV": 0.0, "states_at_fermi_level_per_eV_per_atom": 0.57, "unenhanced_sommerfeld_coefficient_mJ_per_K2_per_mol_of_atoms": 1.35, "density_g_per_cm3": 5.56, "volume_Å3_per_atom": 16.94, "magnetic_order": "none", "dimensions_of_bonding": 3, "is_polar": false, "nearest_neighbours_Å": {"Zn–Zn": 2.51, "Ni–Ni": 2.54, "Ni–Zn": 2.55, "Sc–Ni": 2.57}, "neighbours": {"Sc1": "4 Ni (2 at 2.63 and 2 at 2.67 Å), 6 Zn (2 at 2.94, 2 at 3.00 and 2 at 3.02 Å) and 4 Sc (2 at 3.17, 1 at 3.41 and 1 at 3.51 Å)", "Sc2": "2 Ni at 2.57 Å (76° apart), 8 Zn at 2.89 to 3.08 Å and 3 Sc (2 at 3.17 and 1 at 3.33 Å)", "Ni": "1 Ni at 2.54 Å, 2 Zn at 2.55 and 2.57 Å and 6 Sc (2 at 2.57, 2 at 2.63 and 2 at 2.67 Å)", "Zn1": "6 Zn (2 at 2.51, 2 at 2.65 and 2 at 3.17 Å) and 4 Sc at 2.97 Å", "Zn2": "1 Ni at 2.57 Å, 4 Zn (1 at 2.62, 1 at 2.65 and 2 at 3.17 Å) and 6 Sc (2 at 2.89, 2 at 2.94 and 2 at 3.02 Å)", "Zn3": "4 Zn (1 at 2.51, 1 at 2.62 and 2 at 3.17 Å), 1 Ni at 2.55 Å and 6 Sc (2 at 2.91, 2 at 3.00 and 2 at 3.08 Å)"}, "lowest_mixture_of_other_formulas": [{"formula": "ScNiZn", "space_group": "Cmcm", "share_of_atoms": 0.545, "formation_energy_eV_per_atom": -0.48, "structure_is_by_analogy": true}, {"formula": "ScZn2", "space_group": "P6/mmm", "share_of_atoms": 0.273, "formation_energy_eV_per_atom": -0.407, "structure_is_by_analogy": true}, {"formula": "ScZn", "space_group": "Pm-3m", "share_of_atoms": 0.182, "formation_energy_eV_per_atom": -0.407, "structure_is_from": "the Materials Project"}], "energy_above_that_mixture_meV_per_atom": 77}, "notes_on_the_results": {"notes": ["DFT reaches this structure both by itself and after a learned potential has taken the relaxation's first steps. No distortion of lower symmetry was looked for, except any that an order of spins or orbitals brings, so the crystal may be unstable against one.", "No lower state came from starting with parallel or opposed spins."]}, "run_times": {"relaxation_and_ground_state": ["The learned potential PET-OMat, first guess at the structure, which DFT may not use (11 atoms): 13 s on 4 vCPUs (AMD EPYC).", "r²SCAN single point, 5 runs (11 atoms): from 13 s (168 k-points, light settings) to 27 s (48 k-points, spin-polarised) on 4 vCPUs (AMD EPYC), summing to 91 s.", "r²SCAN single point, 9 runs: from 9 s (11 atoms, 168 k-points, spin-polarised, light settings) to 22 s (22 atoms, 90 k-points, spin-polarised, light settings) on 16 vCPUs (AMD EPYC), summing to 2.0 min.", "r²SCAN relaxation, 4 runs (11 atoms): from 5 s (84 k-points, 2 steps) to 21 s (480 k-points, 4 steps) on 16 vCPUs, summing to 57 s.", "r²SCAN single point with band energies (11 atoms, 240 k-points, bands at 336 k-points): 17 s on 16 vCPUs (AMD EPYC).", "Together these used 59 vCPU-minutes."]}}